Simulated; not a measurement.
{"formula": "CsCeZnS3", "space_group": "Cmcm", "property": "core-level binding energy in X-ray photoemission", "of": {"line": "Zn 2p3/2"}, "method": {"name": "HSE06 without the valence electrons' spin–orbit coupling, with a core electron taken out of one atom in a supercell of 48 atoms, and the valence electrons relaxed (ΔSCF)", "program": "dft", "known_error": "In our tests without moments, this calculation in HSE06 put 15 measured lines of elements past Ti too low by 0.4 to 2.8 eV, so only differences between one element's crystals should be set against measurements."}, "notes": ["The spins were started in the crystal's antiferromagnetic order.", "Counted from the valence band's top, an energy tells as much of that top as of the atom's charge, and a spectrum that is counted from the Fermi level would lie higher.", "The energies are the calculation's own, with no measured line to set their scale. In the supercell, the DFT code's search for a lower state of the electrons was off. Satellites, vibrations and surfaces are left out.", "The remaining notes are on the crystal's structure and ground state.", "r²SCAN leaves the 4f electron of trivalent Ce at the Fermi level, which can make an insulator a metal. A partly filled 4f shell has several states in r²SCAN, and a calculation can end in one that is up to 0.1 eV per atom above the lowest.", "r²SCAN+rVV10 can choose the wrong magnetic order, or give one to a crystal that really has none."], "caution": "The crystal's structure or ground state is in some doubt; see the notes after the results.", "values": {"binding_energy_from_the_valence_band_top_eV": 1018.16, "counted_from": "the valence band's top"}, "structure": {"cell": {"a": 4.134, "b": 15.169, "c": 10.957}, "sites": [["Cs", "4c", 0, 0.2614, 0.25], ["Ce", "4a", 0, 0, 0], ["Zn", "4c", 0, 0.5411, 0.25], ["S", "4c", 0, 0.9503, 0.25], ["S", "8f", 0, 0.3813, 0.5694]], "relaxed_in": "r²SCAN+rVV10", "starting_structure": "a calculated one from the Alexandria database"}, "ground_state": {"method": "r²SCAN+rVV10", "program": "dft", "energy_above_hull_meV_per_atom": 0, "magnetic_order": "antiferromagnetic"}, "notes_on_the_results": {"notes": ["The same calculation in plain r²SCAN gives 1025.42 eV. Part of that difference is the core's own, and alike in all of the element's crystals.", "The hole leaves the supercell charged. The DFT code adds 0.37 eV for its periodic images, with the electrons' permittivity of 4.0 to 5.4 that it gives in PBEsol+U.", "The remaining notes are on the crystal's structure and ground state.", "Beside the open 4f shell of trivalent Ce, the gap in r²SCAN+rVV10 usually opens at the 4f levels, and one of this size was typically a third of HSE06's in our tests."]}, "run_times": {"this_property": ["HSE06 single point (24 atoms, 16 k-points, spin-polarised): 20 min on 16 vCPUs (AMD EPYC).", "PBEsol+U DFPT permittivity and Born charges with their ground state (24 atoms, 60 k-points, 96-point k-mesh for the field's response in a reduced basis, spin-polarised): 9.1 min on 32 vCPUs (AMD EPYC).", "pydefect, image-charge correction: 2 s on 4 vCPUs (Intel Xeon).", "HSE06 ΔSCF core-level binding energy from a ground state and a core-hole run (48 atoms, 8 k-points, spin-polarised): 3.3 h on 32 vCPUs (Intel Xeon).", "r²SCAN+rVV10 single point (24 atoms, 16 k-points, spin-polarised): 45 s on 16 vCPUs (AMD EPYC).", "r²SCAN single point (24 atoms, 16 k-points, spin-polarised): 29 s on 16 vCPUs (AMD EPYC).", "r²SCAN ΔSCF core-level binding energy from a ground state and a core-hole run (48 atoms, 8 k-points, spin-polarised): 4.5 min on 16 vCPUs (AMD EPYC).", "Together these used 117 vCPU-hours."]}}